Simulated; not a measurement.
{"formula": "AgGaMo2O8", "space_group": "P-3m1", "property": "large polarons", "method": {"name": "r²SCAN, by Fröhlich's model and Feynman's solution of it, from the band masses, the Born charges and the vibrations at Γ", "program": "dft", "known_error": "In our tests on six simple semiconductors and halides, the electrons' coupling lay within 20% of the value that follows from measurements in five (listed by Devreese, arXiv:cond-mat/0004497) and was half of it in CuCl (whose measured phonon we took from memory), and holes, edges of d or f bands and compounds of Pb, Bi or Po weren't tested."}, "notes": ["Masses are in electron masses, at the polar phonons' energy from each band edge, and α is the Fröhlich coupling. The model leaves out short-range forces, which can trap a carrier whatever its α.", "Here k is in the reciprocal vectors of the cell that is given.", "The remaining notes are on the crystal's structure and ground state.", "r²SCAN puts Cu's and Ag's filled d levels too high, so such a compound's gap is typically 0.8 to 1.5 eV too narrow, and can close."], "caution": "Some of these results are doubtful; see the notes after them.", "structure": {"cell": {"a": 5.637, "c": 6.365}, "sites": [["Ag", "1a", 0, 0, 0], ["Ga", "1b", 0, 0, 0.5], ["Mo", "2d", "1/3", "2/3", 0.2273], ["O", "2d", "1/3", "2/3", 0.9581], ["O", "6i", 0.1598, 0.8402, 0.3153]], "relaxed_in": "r²SCAN", "starting_structure": "a calculated one from the Alexandria database"}, "values": {"electron_frohlich_coupling": null, "electron_polaron_binding_meV": null, "electron_polaron_mass_m_e": null, "hole_frohlich_coupling": null, "hole_polaron_binding_meV": null, "hole_polaron_mass_m_e": null, "mean_longitudinal_polar_phonon_meV": null}, "ground_state": {"method": "r²SCAN", "program": "dft", "energy_above_hull_meV_per_atom": 26, "magnetic_order": "none"}, "notes_on_the_results": {"notes": ["A vibration at Γ is imaginary, at 57i cm⁻¹, so the crystal would distort. That vibration's kinetic energy is 86% O and 14% Mo.", "ε∞ is 3.62. What follows is for the undistorted crystal, and leaves out any vibration that stays imaginary with the long wave's own field. By the others, 1/ε∞ − 1/ε₀, as a mean over directions, is 0.161. The longitudinal polar modes that screen most lie between 16 and 120 meV. One mean stands for them only roughly. Of all this, only ε∞ counts as a value.", "Electrons, at a point near k = (0, 0.41, 0.34): the conductivity mass is 2.3, and α uses ⟨√m⟩² = 2.5. Summed over the polar modes, α is 4.30, and with a mean phonon of 54 meV the length √(ħ/2mω) is 5.4 Å. The polaron is bound by 246 meV, and its mass is 7.7. By direction and band, the masses run from about 1.5 to 6.2 or more, so one mass stands for them only roughly. So heavy a carrier, with so short a length, may really be a small polaron, which this model doesn't describe. None of these numbers for the electrons counts as a value, since the crystal would distort.", "Holes, at a point near k = (0.17, 0.12, 0): the conductivity mass is 14, and α uses ⟨√m⟩² = 25, over 2 bands. Summed over the polar modes, α is 14.04, and with a mean phonon of 54 meV the length √(ħ/2mω) is 1.7 Å. The polaron is bound by 1280 meV, and its mass is 66000. With the band's anisotropy, the coupling is taken to add to the polaron's mass as α = 22.47 would in a round band. The bands' mixing, which is left out, would make the polaron heavier. By direction and band, the masses run from about 5.1 to 260 or more, so one mass stands for them only roughly. The polaron's binding and mass are unsure, since so strongly coupled a carrier may well trap itself and hop, which a large polaron's model doesn't describe. None of these numbers for the holes counts as a value, since the crystal would distort."]}, "run_times": {"this_property": ["r²SCAN DFPT Γ-point phonons, permittivity and Born charges with their ground state (12 atoms, 4×4×4 k-mesh, further k-points of its own for the field's response): 32 s on 16 vCPUs (Intel Xeon).", "r²SCAN single point with band energies, 2 runs (12 atoms, 4×4×4 k-mesh): 10 s (bands at 197 k-points) and 16 s (bands at 393 k-points) on 16 vCPUs (Intel Xeon).", "r²SCAN single point with band energies, 2 runs (12 atoms, 4×4×4 k-mesh, bands at 1 k-point): 5 to 6 s each on 4 vCPUs (Intel Xeon).", "Together these used 16 vCPU-minutes."]}}